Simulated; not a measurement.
{"step": "Mo(NH3)* → Mo(NH2)* + H*", "face": "β-Mo₂N(001)", "about": "Part of a network of reactions for the thermal atomic layer deposition of Mo2N on itself. The slab was cut from the crystal at rev-vdW-DF2's lattice (a = 4.244, c = 7.987 Å), and is 10.3 Å thick, with its lowest 67% of atoms held and Mo and N outermost. In rev-vdW-DF2 it had the lowest surface energy of 12 endings with the film's own formula, of 8 low-index faces that aren't polar, each in its smallest cell. In rev-vdW-DF2's tests of this slab with Cl, CO and an adatom, a finer k-mesh than the energies' moved an energy of adsorption by up to 0.03 eV (1.3%), a wider cell (where the site was the same) by 0.01 eV (0.4%), and more held layers by 0.01 eV (0.6%), where the percentages are of those energies' mean size. In rev-vdW-DF2 3.5% of the bulk crystal's phonon modes are imaginary, down to 125i cm⁻¹, so it may distort, though this slab didn't. By that functional's static energies this ending would take up more N wherever the film is stable, so a lone fragment here binds to a face that would probably be partly covered. Vibrations are taken on a rigid slab, so by the reduced mass the stretch of a bond to one of its N, other than H's, can be a quarter or more too low. The film is taken to be this form of the crystal, though it may grow in another, or be amorphous.", "method": "Plane-wave PAW DFT in our DFT code. rev-vdW-DF2 made the structures and vibrations, from starts that learned potentials proposed, and r²SCAN+rVV10, optB88-vdW and RPBE are single points on those structures. optB88-vdW is close kin to rev-vdW-DF2, so their agreement shows little, and RPBE has no dispersion, so it binds large fragments too weakly. A star marks what is adsorbed. Each fragment is alone in its cell on a clean face, where a film that grows is crowded and rough. Energies are electronic, with no zero-point energy unless they say so. The slab is Mo72N36, with its lowest 72 atoms held, in a cell of 1.08 nm² by 27.5 Å, with a dipole correction. Its k-mesh is 2×2 shifted for structures and 3×3 shifted for energies, which are extrapolated from a Gaussian smearing of 0.2 eV. Each energy had a search for lower electronic states. rev-vdW-DF2's also tested for a magnet, and the other methods have spin only where it found one. Wavenumbers are with the slab held still, so by the reduced mass the stretch of a bond to one of its atoms is too low, by up to about half where that atom is much the lighter. Reactants and products are each at their lowest found, and apart, from runs that aren't among those timed here. Atoms count as bonded within 1.22 times the sum of their covalent radii plus 0.1 Å, and hollows of different stacking aren't told apart.", "search": "The learned potential PET-MAD began 18 scans and 40 guesses with the bonds half made, and refined the lowest, which it also tried at 24 other places. Another learned potential climbed from 32 copies of the lowest tops. DFT tried 3 of the lowest paths, and a lower one may exist. Moves between sites and conformers are taken to be faster than the step. One calculator jumped between all these structures, which is the likely cause of any warning on its trajectory's energy.", "known_errors": ["Against 15 barriers of small molecules on Ru, Rh, Ir and NiAl, derived from measurements (three are those of functionals that match molecular beams, one of them RPBE), the mean absolute error was 0.41 eV (46% of the mean size) in rev-vdW-DF2, 0.50 (55%) in r²SCAN+rVV10, 0.35 (39%) in optB88-vdW and 0.16 (18%) in RPBE. On average rev-vdW-DF2 put the 7 from the gas 0.56 eV (77%) too low, the 5 splittings on the surface 0.29 eV (31%) too low and the 3 recombinations 0.28 eV (22%) too high. In rev-vdW-DF2, 29 differences between them of over 0.2 eV (0.87 on average) were 58% off, and 86% had the right sign. So rev-vdW-DF2 missed our pass mark (0.2 eV and 25%, with differences under 50% off and 85% right in sign). RPBE met it. Trends between faces are barely tested. No measured case had a halogen, a precursor or a large ligand, or was on Mo or a silicide.", "In all 26 whole reactions that were checked against tabulated enthalpies (of metal halides, carbonyls and RuO₄), all four methods put the way from the gaseous precursor to the film too far uphill, by a mean 1.6 to 1.9 eV a molecule (47% to 57% of the mean size). Their spread doesn't show this error, and how it's shared among the steps is unknown.", "A random 162 steps were searched again on PET-MAD alone, about three times as hard and from another seed. In rev-vdW-DF2 its top was over 0.1 eV lower (about 14% of a typical barrier) in 24, and that much higher in 11. Only 10 of the lower ones were converged saddles that lead to the products, and those were at most 0.5 eV lower.", "As a test of the program alone, VASP made r²SCAN+rVV10 single points on the same structures for 1099 steps of smaller fragments without spin. Its barriers differed from our DFT code's by a mean 0.004 eV (0.6% of their mean size), and by at most 0.03."], "outcome": "The top is a saddle that was converged on DFT's forces, with a negative curvature along its mode. DFT relaxations from its two sides gave the structures before and after it. Those could stop at 0.05 eV/Å, so either may be a shelf and no true minimum.", "top_above_the_reactants_eV": {"rev-vdW-DF2": 0.8, "r²SCAN+rVV10": 0.8, "optB88-vdW": 0.81, "RPBE": 0.79, "range": "0.02 eV, 3% of their mean size (0.01 eV without RPBE)"}, "reaction_energy_eV": {"rev-vdW-DF2": -0.56, "r²SCAN+rVV10": -0.69, "optB88-vdW": -0.53, "RPBE": -0.24, "range": "0.45 eV, 89% of their mean size (0.16 eV without RPBE)", "signs": "agree"}, "rates": {"about": "By transition-state theory, at kT/h over the highest in free energy of the top and the two sides, with no tunnelling, diffusion or count of equivalent paths. Where two fragments meet, a constant is per site, and is to be multiplied by both coverages. The adsorbate's atoms vibrate harmonically on a rigid slab, with imaginary modes and those under 50 cm⁻¹ raised to that, which understates the entropy of what is loosely bound.", "°C": [200, 300, 400], "forward": {"rev-vdW-DF2_zero_point_change_to_the_top_eV": -0.19, "rev-vdW-DF2_prefactor_over_the_top_at_300_°C_per_s": "6.3e+11", "log10_rate_constant_per_s": {"rev-vdW-DF2": [5.3, 6.4, 7.3], "r²SCAN+rVV10": [5.2, 6.4, 7.2], "optB88-vdW": [5.2, 6.4, 7.2], "RPBE": [5.3, 6.5, 7.3], "range": [0.1, 0.1, 0.1], "range_without_RPBE": [0.1, 0.0, 0.1]}}, "backward": {"rev-vdW-DF2_zero_point_change_to_the_top_eV": -0.01, "rev-vdW-DF2_prefactor_over_the_top_at_300_°C_per_s": "4.8e+13", "log10_rate_constant_per_s": {"rev-vdW-DF2": [-0.8, 1.8, 3.6], "r²SCAN+rVV10": [-2.2, 0.6, 2.6], "optB88-vdW": [-0.5, 2.1, 3.8], "RPBE": [2.8, 4.7, 6.1], "range": [5.0, 4.1, 3.5], "range_without_RPBE": [1.7, 1.5, 1.2]}}}, "in_rev-vdW-DF2": {"apart": {"Mo(NH3)*": "Mo to 5 Mo", "Mo(NH2)*": "Mo to 5 Mo and 1 N; N to 1 Mo", "H*": "H to 4 Mo"}, "along_the_path": {"before": {"eV_against_the_top_on_the_structures_mesh": -0.81, "parting_N2–H3_Å": 1.03, "bonded": "Mo to 5 Mo"}, "top": {"eV_against_the_top_on_the_structures_mesh": 0.0, "parting_N2–H3_Å": 1.43, "bonded": "Mo to 5 Mo"}, "after": {"eV_against_the_top_on_the_structures_mesh": -1.27, "parting_N2–H3_Å": 3.16, "bonded": "Mo to 4 Mo; H to 1 Mo"}}, "at_the_top": {"bonds_to_the_slab_Å": {"Mo1–Mo(s)": [2.38, 2.51, 2.75, 2.8, 3.38]}, "own_bonds_Å": {"Mo1–N2": 2.07, "Mo1–H3": 1.89, "N2–H4": 1.02, "N2–H5": 1.02}, "bader_charge_e": 0.05, "bader_charges_e": {"Mo1": 0.37, "N2": -1.09, "H3": 0.02, "H4": 0.37, "H5": 0.37}, "work_function_eV": {"clean": 4.15, "with_it": 3.68}, "d_band_centre_of_the_bonded_atoms_when_clean_eV": -0.33, "largest_move_of_a_slab_atom_Å": 0.16, "wavenumbers_cm-1": "1266i 62 98 133 177 192 356 512 514 684 964 1411 1500 3386 3478", "structure_Å": "Mo1 0.00 0.00 1.31; N2 -0.85 0.40 3.16; H3 -1.18 1.27 2.07; H4 -1.75 0.03 3.47; H5 -0.49 1.06 3.85; Mo(s) 0.28 0.12 -2.05; Mo(s) 1.73 1.55 -0.25; Mo(s) -1.22 -1.37 -0.20; Mo(s) -1.20 1.60 -0.21; Mo(s) 1.79 -1.39 -0.25"}}, "run_times": ["a search for a fragment's poses with the learned potential PET-MAD (113 atoms): 372 s on 16 vCPUs (AMD EPYC).", "a search for a step's saddles with the learned potential PET-MAD (113 atoms): 1,011 s on 16 vCPUs (Intel Xeon).", "rev-vdW-DF2 search for a saddle and its ends in our DFT code, with the learned potential PET-MAD choosing the steps (113 atoms): 2,333 s on 16 vCPUs (AMD EPYC).", "rev-vdW-DF2 relaxation of a slab in our DFT code (108 atoms): 56 s on 16 vCPUs (AMD EPYC).", "rev-vdW-DF2 single point on a slab in our DFT code, with a search for lower electronic states, 3 runs (108 to 113 atoms): 31 to 1,487 s each on 16 vCPUs (AMD EPYC, Intel Xeon).", "r²SCAN+rVV10 single point on a slab in our DFT code, with a search for lower electronic states, 2 runs (108 to 113 atoms): 227 to 285 s each on 16 vCPUs (AMD EPYC, Intel Xeon).", "optB88-vdW single point on a slab in our DFT code, with a search for lower electronic states, 2 runs (108 to 113 atoms): 95 to 117 s each on 16 vCPUs (Intel Xeon).", "RPBE single point on a slab in our DFT code, with a search for lower electronic states, 2 runs (108 to 113 atoms): 73 to 122 s each on 16 vCPUs (AMD EPYC, Intel Xeon).", "searches for saddles and their ends with a learned potential, and not DFT (113 atoms): 20 s on one shared H100.", "rev-vdW-DF2 force constants of an adsorbate by finite differences in our DFT code (113 atoms): 981 s on 16 vCPUs (AMD EPYC)."]}